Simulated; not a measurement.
{"formula": "CaMo(BO3)2", "space_group": "C2/c", "property": "Bader charges", "method": {"name": "r²SCAN+U (U = 2.7 eV on Mo), with Bader's analysis of the density", "program": "our DFT code", "known_error": "In our tests on over 100 crystals, our DFT code's and VASP's mean charges of an element differed by 0.01 e in the median, and by about 0.3 e at most, in perchlorates, where our DFT code's match a calculation with all the electrons."}, "notes": ["A Bader charge is not an oxidation state: in a salt it's usually smaller, and in an alloy it also counts how the atoms share the space.", "Our own script averages the atoms' charges, and gives any maximum of the density on a bond between two like atoms of a non-metal or metalloid to those atoms.", "The remaining notes are on the crystal's structure and ground state.", "The gap in r²SCAN+U may be too narrow, but a U on Mo or W can also open a gap in a crystal that is really a metal.", "r²SCAN+U can choose the wrong magnetic order, or give one to a crystal that really has none."], "structure": {"cell": {"a": 8.364, "b": 9.18, "c": 6.008, "beta": 105.94}, "sites": [["Ca", "4e", 0, 0.1088, 0.25], ["Mo", "4e", 0, 0.6891, 0.25], ["B", "8f", 0.2141, 0.4091, 0.2181], ["O", "8f", 0.1083, 0.3055, 0.0924], ["O", "8f", 0.1276, 0.1308, 0.658], ["O", "8f", 0.1796, 0.4458, 0.7137]], "relaxed_in": "r²SCAN+U (U = 2.7 eV on Mo)", "starting_structure": "a calculated one from the Alexandria database"}, "values": {"mean_charges_e": {"Ca": 1.65, "Mo": 2.46, "B": 2.42, "O": -1.49}, "mean_basin_volumes_Å3": {"Ca": 11.9, "Mo": 10.7, "B": 1.5, "O": 14.2}}, "ground_state": {"method": "r²SCAN+U", "program": "our DFT code", "energy_above_hull_meV_per_atom": 67, "magnetic_order": "antiferromagnetic"}, "run_times": {"this_property": ["Our DFT code, r²SCAN+U single point with Bader charges (20 atoms, 192 k-points, spin-polarised): 79 s on 16 vCPUs (AMD EPYC)."]}}